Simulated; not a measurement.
{"material": "amorphous Hf₅₈Zr₂₃La₁₉ oxide", "nominal_atomic_percent": {"Hf": 19.97, "La": 6.54, "O": 65.58, "Zr": 7.92}, "how_its_cells_were_made": "The learned potential PET-MAD-S 1.6 cooled 6 melts of about 100 atoms (starting temperature 4300 to 4500 K) at 94 to 99 K/ps, with its pressure corrected to DFT's, to 45% of their starting temperature, and then to 300 K in a few ps. VASP, in r²SCAN+rVV10 without spin, then relaxed each glass's atoms and volume at 0 K. Springs kept the hot anions from pairing. So fast a quench leaves more disorder than a real glass has, and the composition may really crystallise or unmix.", "cell": "Number 1 of 6. One cell's values scatter about the glass's.", "atoms_in_the_cell": {"Hf": 20, "La": 6, "O": 65, "Zr": 8}, "structure": {"method": "A learned potential's quench, last relaxed in r²SCAN+rVV10 by our DFT code.", "cubic_cell_side_angstrom": 10.969, "positions_angstrom": {"Hf": [[5.33, 3.43, 6.03], [7.6, 7.69, 8.53], [8.63, 3.1, 3.72], [4.71, 6.24, 10.16], [10.25, 5.3, 9.53], [3.78, 0.27, 1.53], [0.08, 2.32, 9.01], [7.82, 6.16, 4.91], [5.55, 10.77, 6.73], [8.77, 2.56, 0.68], [5.4, 2.68, 2.94], [2.79, 0.98, 7.94], [0.31, 4.84, 2.3], [10.14, 0.17, 3.94], [7.93, 10.96, 9.04], [5.27, 9.43, 3.77], [10.36, 8.18, 2.77], [2.64, 3.0, 0.31], [2.56, 7.72, 2.36], [5.46, 6.42, 2.42]], "La": [[1.77, 2.83, 4.81], [7.85, 9.88, 1.29], [5.62, 2.75, 9.59], [0.43, 6.5, 5.69], [0.65, 10.41, 0.25], [4.76, 7.11, 6.32]], "O": [[3.67, 10.07, 8.19], [7.65, 1.63, 10.27], [8.85, 6.69, 9.7], [6.98, 9.18, 9.91], [1.56, 10.74, 6.72], [8.61, 4.32, 5.5], [9.32, 10.49, 10.45], [7.57, 0.39, 6.94], [6.57, 10.44, 4.95], [2.25, 8.07, 6.47], [5.96, 5.31, 5.57], [8.52, 4.26, 10.56], [0.7, 8.89, 8.97], [3.81, 6.81, 1.1], [1.56, 2.58, 7.4], [4.95, 4.58, 2.61], [5.01, 0.51, 3.16], [9.27, 4.23, 2.05], [4.31, 1.4, 6.65], [1.27, 6.34, 3.15], [10.58, 2.15, 10.91], [8.85, 9.41, 3.85], [6.33, 6.14, 0.47], [2.03, 4.91, 6.02], [7.2, 2.79, 2.03], [0.95, 8.28, 1.37], [3.42, 1.81, 9.62], [2.04, 1.21, 1.12], [6.76, 2.96, 7.48], [9.77, 3.69, 8.16], [10.64, 5.66, 0.5], [0.55, 5.97, 8.12], [6.76, 2.7, 4.61], [7.39, 5.83, 2.92], [9.4, 1.75, 5.12], [6.28, 8.9, 7.26], [1.24, 3.9, 9.74], [4.21, 3.97, 7.6], [9.66, 6.7, 4.07], [3.18, 9.67, 2.95], [4.06, 3.0, 4.52], [9.64, 1.1, 8.08], [4.18, 8.1, 9.71], [9.31, 1.51, 2.56], [6.61, 7.87, 4.79], [4.37, 2.29, 1.17], [8.42, 7.25, 6.6], [1.02, 0.54, 9.06], [3.94, 4.4, 10.35], [4.15, 7.39, 3.78], [8.92, 7.74, 1.41], [5.59, 10.93, 0.57], [4.18, 9.62, 5.53], [5.85, 0.4, 8.77], [3.16, 9.98, 0.09], [10.35, 10.15, 2.17], [3.24, 6.36, 8.42], [10.08, 10.12, 5.85], [0.89, 8.58, 4.2], [10.86, 3.85, 4.0], [1.15, 0.5, 4.2], [1.88, 3.81, 1.94], [8.88, 9.36, 7.98], [6.05, 8.57, 2.15], [6.07, 6.4, 8.62]], "Zr": [[8.33, 5.85, 0.96], [10.75, 10.28, 7.77], [2.17, 9.82, 5.01], [2.49, 8.3, 8.46], [4.94, 9.93, 9.97], [8.56, 2.56, 6.81], [8.09, 9.34, 5.83], [2.32, 4.6, 8.0]]}}, "density": {"method": "The volume that VASP's r²SCAN+rVV10 gave after the learned potential's quench.", "known_error": "It was 4% from the measured density (root mean square) in 45 oxide glasses and dense films.", "g_per_cm3": 7.77}, "thermal_conductivity": {"method": "Calculated by the harmonic theory of Allen and Feldman, in r²SCAN+rVV10 without spin, by our plane-wave PAW DFT code. That relaxed the cell's atoms again at its volume, to 0.003 eV/Å, and found its force constants by perturbation theory, at 500 eV and Γ. They were interpolated to 4×4×4 wavevectors, with the long-ranged forces of the Born charges. A mode's diffusivity sums its couplings to the others by the heat flux, and we gave that sum's delta function a Gaussian's standard deviation of 1.1 meV, which is four spacings of the lower half of the modes. The modes have Bose–Einstein statistics, and the structure is frozen at every temperature. Anharmonicity, the long free paths of sound waves, any electrons' heat and a film's interfaces are left out.", "known_error": "It usually reads low, and it failed its check on films. For about 55 bulk oxide glasses at room temperature, it gave a median 0.8 of the measured value, and 0.65 to 1.1 for eight in ten. About a quarter of those were measured as diffusivities, which we multiplied by our own heat capacities. For 19 oxide and nitride films the median was 0.8 too, but that range was 0.5 to 1.6, and it predicted the changes between one laboratory's films no better than assuming none. In–Zn and In–Ga–Zn oxides read 0.45 to 0.75, and no oxide of Hf or Zr could be checked. Other temperatures are nearly unchecked, and the cold values can be much lower still, as Si₃N₄'s was at 100 K.", "at_300_k_w_per_m_k": 0.813, "along_x_y_and_z_at_300_k_w_per_m_k": [0.828, 0.809, 0.803], "by_temperature_w_per_m_k": {"100 K": 0.424, "150 K": 0.573, "200 K": 0.682, "250 K": 0.759, "300 K": 0.813, "400 K": 0.88, "500 K": 0.917, "600 K": 0.939}}, "dielectric_response": {"method": "Perturbation theory in r²SCAN+rVV10 by our DFT code, on a shifted 2×2×2 mesh, with the ions' part from the harmonic modes at Γ. One soft mode can dominate that part in a cell.", "known_error": "These weren't themselves checked against measurements. In 356 oxide cells both constants were a median 2% above those of a method in VASP, whose static constant erred by about 25% against measured oxides. That one was 1.6 to 1.8 times too high for five of nine films with much La or Zr, and only 0.4 to 0.6 of the four highest measured constants, those of Nb₂O₅, SrTa₂O₆, LaLuO₃ and a bismuth borate.", "electronic_dielectric_constant": 4.36, "static_dielectric_constant": 22.3, "mean_born_charges_e": {"Hf": 4.98, "La": 4.3, "O": -2.54, "Zr": 4.98}}, "run_times": ["r²SCAN+rVV10 relaxation, perturbation theory with a field and Allen–Feldman sums in our DFT code (99 atoms): 725 s on 16 vCPUs (AMD EPYC)."]}